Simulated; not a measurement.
{"formula": "Sc5Mg2Ir2In", "space_group": "P4/mbm", "property": "plasma frequency and Fermi velocity", "method": {"name": "r²SCAN", "program": "The DFT code and BoltzTraP2 26.3.1", "known_error": "In our tests on 28 metals, its plasma frequencies missed the measured ones by 13% in the median and were mostly too high, most of all in the magnets Fe and FeSn, at 1.7 and 2.6 times the measured."}, "notes": ["BoltzTraP2 interpolated the bands from 5814 irreducible k-points. The sums over the Fermi surface are at 300 K, without spin–orbit coupling. The plasma frequency is Drude's, unscreened. All electrons are taken to have one mean free path λ, which isn't calculated. Correlations that make electrons heavier are left out."], "structure": {"cell": {"a": 11.346, "c": 3.447}, "sites": [["Sc", "2c", 0, 0.5, 0.5], ["Sc", "8j", 0.0725, 0.21, 0.5], ["Mg", "4g", 0.1763, 0.6763, 0], ["Ir", "4g", 0.3719, 0.8719, 0], ["In", "2a", 0, 0, 0]], "relaxed_in": "r²SCAN", "starting_structure": "a calculated one from the Alexandria database"}, "values": {"plasma_frequency_eV": 2.92, "rms_fermi_velocity_1e5_m_per_s": 3.01, "resistivity_times_mean_free_path_1e-16_ohm_m2": 19.8, "lowest_plasma_frequency_eV": 2.63, "highest_plasma_frequency_eV": 3.44, "resistivity_times_mean_free_path_along_best_axis_1e-16_ohm_m2": 18.2, "resistivity_times_mean_free_path_along_worst_axis_1e-16_ohm_m2": 20.7}, "ground_state": {"method": "r²SCAN", "program": "dft", "energy_above_hull_meV_per_atom": 90, "magnetic_order": "none"}, "notes_on_the_results": {"notes": ["The plasma frequency is 2.63 eV in the ab plane and 3.44 along c, with a root mean square of 2.92. On their own k-mesh, these sums have 0.80 states per eV and atom at the Fermi level.", "The resistivity times λ is 20.7 × 10⁻¹⁶ Ω m² in the ab plane and 18.2 along c, with a harmonic mean of 19.8."]}, "run_times": {"this_property": ["r²SCAN single point with band energies, 21 runs (20 atoms, 108 k-points): from 18 s (bands at 30 k-points) to 2.3 min (bands at 831 k-points) on 16 vCPUs, summing to 30 min.", "BoltzTraP2, band interpolation and Boltzmann transport, 6 runs (20 atoms, 14 bands): from 3 s (30 irreducible k-points) to 45 s (2,187 irreducible k-points) on 4 vCPUs (AMD EPYC), summing to 68 s.", "BoltzTraP2, band interpolation and Boltzmann transport (20 atoms, 14 bands, 5,814 irreducible k-points): 2.8 min on 32 vCPUs (Intel Xeon).", "Together these used 9.7 vCPU-hours."]}}